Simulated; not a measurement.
{"molecule": "IrCp(CO)(PH3)", "what": "The cross section and rate for the ionisation of carbonyl(cyclopentadienyl)(phosphine)iridium by electrons, with its polarisability, in the gas", "formula": "C6H8IrOP", "ligands": {"Cp": "cyclopentadienyl", "CO": "carbonyl", "PH3": "phosphine"}, "about": "Each species is calculated as one molecule in vacuum, in its lowest form found. Molecules are chosen to fill series, and some have never been made.", "series": ["The ions of MCp(CO)(PH3), in the gas", "The ions of IrCp(CO)L (L neutral), in the gas"], "method": {"structure": "The lowest form found of the neutral, a singlet, from starts that the learned potential OrbMol-v2 proposed. It was relaxed in ωB97X-D3(BJ), in PySCF.", "cross_section": "The binary-encounter-Bethe (BEB) model of Kim and Rudd (Phys. Rev. A 50, 3954), a formula with no fitted constant, on the binding and kinetic energies of Hartree–Fock orbitals from PySCF 2.15.1. Those are in def2-TZVP. The level with the largest share (98%) of the orbital that ωB97X-D3(BJ)'s ion lacks is moved to ωB97M-V's vertical ionisation energy, as is any that lies above that, and the others keep Hartree–Fock's energies, which are often too deep. The rates depend strongly on those levels, so they're rougher than the peak. It's the total over all the ions that a collision gives, but leaves out excitation followed by autoionisation. Orbitals of like energies are listed together. Atoms beyond Ne have that basis uncontracted, and SBKJC core potentials, after Huo and Kim (Chem. Phys. Lett. 319, 576). Ionisation from those cores is left out.", "on_G₀W₀'s_levels": "The same sum, on ωB97X-D3(BJ)'s orbitals in that basis, with their binding energies from PySCF's G₀W₀ (density-fitted, by analytic continuation), and with no level moved. Each estimates a band of the photoelectron spectrum, without spin–orbit coupling, though beyond about 20 eV a real band often breaks up into satellites. Levels that DFT puts deeper than 40 eV only keep DFT's energies, and are marked so. A level's make-up is Löwdin's, in the free atoms' orbitals.", "dipole_and_polarisability": "ωB97M-V without its VV10 term, in PySCF, with all electrons in x2c-TZVPPall and diffuse functions. The polarisability is the electronic part alone, from the dipole in small static fields."}, "checks_against_measurements": ["On 1 measured peak cross section of a transition metal's compound, BEB on Hartree–Fock's levels is off by 0.30 Å² (2.0%), but that is too few to judge. BEB on G₀W₀'s levels is off by 9.7%.", "The rates, and the cross sections away from the peak, aren't checked.", "On 23 measured first photoelectron bands of transition metals' compounds (mostly closed shells), G₀W₀ is off by a mean of 0.25 eV (2.6%) and at most 0.7 eV, which passes the limit of 5% that was set beforehand. Their deeper levels aren't checked.", "On 16 measured polarisabilities (of hydrides, halides, three metallocenes and OsO4), ωB97M-V is off by a mean of 0.31 Å³ (3.6%), which passes the limit of 6% that was set beforehand, as do its trends. It had no case like this one, so this counts as unchecked."], "vertical_ionisation_energy_eV": {"ωB97M-V": 6.96, "PBE0-D3(BJ)": 6.91, "r²SCAN-D4": 6.88, "B2GP-PLYP-D3(BJ)": 7.02}, "Hartree–Fock_orbitals_[binding_eV,kinetic_eV,electrons]": [[7.1, 37.1, 2, "moved to the ionisation energy"], [9.2, 48.6, 2], [9.8, 31.7, 2], [10.2, 54.0, 2], [10.9, 51.1, 2], [11.3, 41.8, 2], [13.3, 29.3, 2], [14.7, 36.3, 4], [14.8, 32.0, 2], [15.1, 18.4, 2], [15.1, 27.0, 2], [15.7, 30.3, 2], [15.8, 35.0, 2], [16.4, 43.8, 2], [16.4, 49.7, 2], [17.9, 51.3, 2], [19.8, 27.6, 2], [20.5, 36.1, 4], [21.1, 60.4, 2], [24.2, 11.2, 2], [26.6, 41.2, 4], [32.4, 37.8, 2], [39.5, 76.5, 2], [66.0, 59.9, 6], [113.4, 45.7, 2], [306.7, 436.0, 12], [560.5, 794.4, 2]], "BEB_cross_section_Å²": {"8 eV": 0.297, "10 eV": 0.98, "12 eV": 2.31, "15 eV": 4.5, "20 eV": 9.26, "30 eV": 16.5, "50 eV": 22.5, "70 eV": 23.7, "100 eV": 23.1, "200 eV": 18.5, "500 eV": 10.9, "1000 eV": 6.62}, "its_peak": {"eV": 74, "Å²": 23.7}, "BEB_rate_coefficient_for_Maxwellian_electrons_m³_per_s": {"kT = 2 eV": {"value": 1.3e-15, "with_the_methods'_highest_and_lowest_ionisation_energies": [1.3e-15, 1.4e-15]}, "kT = 3 eV": {"value": 7.5e-15, "with_the_methods'_highest_and_lowest_ionisation_energies": [7.3e-15, 7.6e-15]}, "kT = 5 eV": {"value": 3.8e-14, "with_the_methods'_highest_and_lowest_ionisation_energies": [3.8e-14, 3.9e-14]}, "kT = 10 eV": {"value": 1.7e-13, "with_the_methods'_highest_and_lowest_ionisation_energies": [1.7e-13, 1.8e-13]}}, "on_G₀W₀'s_levels": {"G₀W₀_levels_[binding_eV,kinetic_eV,electrons,make-up]": [[6.9, 40.8, 2, "51% C 2p, 29% Ir 5d"], [7.7, 48.7, 2, "77% Ir 5d"], [8.5, 53.8, 2, "84% Ir 5d"], [9.4, 38.6, 2, "55% C 2p, 22% Ir 5d"], [9.6, 45.6, 2, "53% Ir 5d, 27% C 2p"], [10.3, 41.8, 2, "53% C 2p, 39% Ir 5d"], [12.3, 30.6, 2, "35% P 3p, 30% C 2p"], [13.4, 36.5, 6, "68% C 2p"], [14.0, 31.8, 2, "30% H 1s, 27% C 2p"], [14.1, 19.4, 2, "45% H 1s, 41% P 3p"], [14.2, 30.1, 2, "50% C 2p"], [14.2, 36.8, 2, "55% C 2p, 23% H 1s"], [14.5, 46.9, 2, "48% O 2p, 36% C 2p"], [14.8, 40.6, 2, "39% O 2p, 28% C 2p"], [15.5, 54.0, 2, "41% O 2p, 25% C 2p"], [17.8, 31.5, 2, "49% C 2p, 25% H 1s"], [18.1, 50.9, 2, "29% C 2s, 22% C 2p"], [18.2, 38.1, 4, "45% C 2p, 26% C 2s"], [21.5, 11.1, 2, "57% P 3s, 34% H 1s"], [22.8, 42.1, 4, "55% C 2s, 29% C 2p"], [27.3, 38.3, 2, "61% C 2s, 25% C 2p"], [33.1, 77.7, 2, "58% O 2s"], [58.9, 60.6, 4, "98% Ir 5p", "DFT's"], [59.8, 60.0, 2, "97% Ir 5p", "DFT's"], [102.3, 46.7, 2, "95% Ir 5s", "DFT's"], [280.6, 435.5, 12, "99% C 1s", "DFT's"], [523.9, 793.7, 2, "100% O 1s", "DFT's"]], "BEB_cross_section_Å²": {"8 eV": 0.365, "10 eV": 1.63, "12 eV": 3.41, "15 eV": 6.48, "20 eV": 12.4, "30 eV": 20.7, "50 eV": 27.0, "70 eV": 28.1, "100 eV": 27.1, "200 eV": 21.3, "500 eV": 12.4, "1000 eV": 7.53}, "its_peak": {"eV": 70, "Å²": 28.1}, "BEB_rate_coefficient_for_Maxwellian_electrons_m³_per_s": {"kT = 2 eV": 2e-15, "kT = 3 eV": 1.1e-14, "kT = 5 eV": 5.2e-14, "kT = 10 eV": 2.2e-13}, "agreement": "Its first level, at 6.87 eV, is 2% below ωB97M-V's vertical ionisation energy without its spin–orbit shift. Its peak is 18% above that on Hartree–Fock's levels, and its rate at kT = 3 eV is 42% above theirs."}, "in_ωB97M-V": {"dipole_moment_D": 2.92, "mean_polarisability_Å³": 19.4}, "atoms_in_ωB97X-D3(BJ)_Å": "Ir 0.000 0.000 0.000; C -1.557 -1.546 0.536; C -0.282 -2.209 0.374; C 0.599 -1.735 1.382; C -0.112 -0.729 2.120; C -1.464 -0.662 1.642; H -2.446 -1.729 -0.066; H -0.054 -2.970 -0.371; H 1.627 -2.053 1.547; H 0.284 -0.175 2.971; H -2.260 -0.035 2.040; C -0.033 0.360 -1.802; O -0.040 0.610 -2.931; P 1.034 1.929 0.261; H 0.454 2.929 1.076; H 2.324 1.956 0.842; H 1.303 2.718 -0.874", "run_times": ["ωB97X-D3(BJ) relaxations of a neutral species, with its vibrations, and its single points in four functionals and with spin–orbit coupling, and its ions at that structure, its Hartree–Fock orbitals and its dipole in small fields, in PySCF (17 atoms): 1,472 s on 8 vCPUs (AMD EPYC).", "ωB97X-D3(BJ) single points of a neutral and its cation, with the neutral's Hartree–Fock orbitals and G0W0 levels, in PySCF (17 atoms): 223 s on 8 vCPUs (AMD EPYC)."]}